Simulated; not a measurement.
{"formula": "Sc4MgIr3", "space_group": "R-3m", "property": "optical response and colour of a metal", "method": {"name": "r²SCAN", "program": "dft", "known_error": "In our tests on 21 metals, its reflectance near 633 nm missed the measured one by 4 percentage points in the median, but by 19 to 28 in copper, TiN and AuAl₂, and in an earlier test by 38 in VN."}, "notes": ["The spectrum is that of independent particles, without local fields or spin–orbit coupling. The free electrons' damping isn't calculated, but taken as 0.1 eV. The transitions between bands are smeared by 0.1 eV, and their lifetimes, which would smooth peaks and dips, are left out.", "A reflectance is a flat surface's at normal incidence, and the colour is that of its mirror reflection in daylight. They and ε are means over polarisations. The film is free-standing and has that mean ε, and the sunlight is AM1.5G. The sphere is far smaller than the wavelength, and a value for a range is a mean over photon energy. The dip is the lowest clear local minimum from 390 to 750 nm, and its place is only rough.", "The lowest plasmon is taken as the first energy at which ε₁ rises through zero with an ε₂ under 2, or under 5 if that zero is sharp. The strongest peak of energy loss can lie far higher. Over 8 eV ε₁ often grazes zero, so the plasmon can be many eV wide, and another zero could have counted. Its energy hasn't been tested against measurement."], "structure": {"cell": {"a": 4.605, "c": 22.812}, "sites": [["Sc", "6c", 0, 0, 0.129], ["Sc", "6c", 0, 0, 0.3799], ["Mg", "3a", 0, 0, 0], ["Ir", "3b", 0, 0, 0.5], ["Ir", "6c", 0, 0, 0.2523]], "relaxed_in": "r²SCAN", "starting_structure": "a guess, made by putting other elements into another crystal's structure, and relaxing or resizing it with learned potentials"}, "values": {"unscreened_plasma_energy_of_free_electrons_eV": 3.65, "least_unscreened_plasma_energy_over_polarisations_eV": 3.46, "polarisation_of_plasmon_and_onset": "none, as they are those of the mean ε", "lowest_plasmon_eV": 13.65, "interband_onset_eV": null, "reflectance_percent": {"450 nm": 35, "550 nm": 52, "633 nm": 61, "650 nm": 62}, "permittivity_at_633_nm": {"ε1": -7.0, "ε2": 19}, "dip_in_reflectance": {"wavelength_nm": 440, "reflectance_percent": 34}, "interband_ε2": {"0.5 eV": 12, "0.75 eV": 7.2, "1 eV": 28, "1.25 eV": 44, "1.5 eV": 41, "2 eV": 18, "3 eV": 10, "5 eV": 13}, "plasmonic_quality_−ε1/ε2_at_633_nm": 0.37, "colour_CIELAB": {"L*": 77, "a*": 2, "b*": 18, "C*": 18}, "sunlight_absorbed_by_an_opaque_piece_percent": 45, "daylight_through_a_10_nm_film_percent": 32, "width_of_hyperbolic_range_eV": 0.0, "absorption_of_a_small_sphere_in_water_um2_per_um3": {"400 to 700 nm": 18, "700 to 1350 nm": 3.4}, "mean_interband_ε2_from_800_to_2500_nm": 27}, "ground_state": {"method": "r²SCAN", "program": "dft", "energy_above_hull_meV_per_atom": 0, "magnetic_order": "none"}, "notes_on_the_results": {"notes": ["The free electrons' plasma energy is 3.65 eV (3.7 across c and 3.5 along c). The mean ε₁ first rises through zero at 0.65 eV, but with an ε₂ of 8.4 that is too damped to count as a plasmon. The lowest zero that is sharp, or has little loss, is the plasmon at 13.65 eV.", "Up to 8 eV, the mean ε₂ of the transitions between bands has local peaks of 48 at 1.4 eV and 19 at 4.3 eV. It is already over 1 at 0.3 eV, the lowest energy that is looked at, so no onset is given. A clear window, in which it stays under 1 just above the plasmon, is looked for only where the plasmon lies under 5 eV.", "At 633 nm, depending on the polarisation, it reflects 60% across c and 63% along c, a contrast of 3 points.", "Between 0.5 and 5 eV, a small sphere of it in water absorbs with its most prominent peak at 2.48 eV, where its cross-section for each volume is 25 μm² per μm³ and ε is −2.3 + 10i for the polarisation that absorbs most. By 5 eV that cross-section has risen further, to 42. The sphere's plasmon needs ε₁ near −3.5 and a small ε₂.", "From 2.46 eV to 2.68 eV, ε₁ is negative for one polarisation and positive for another, and that is the widest of several such stretches. But to count as hyperbolic it has to be larger in size than ε₂ in both, and no such range is 0.05 eV wide. Within that stretch it comes nearest at 2.54 eV, where ε is 1.4 + 8.8i across c and −1.4 + 10i along c."]}, "run_times": {"this_property": ["r²SCAN single point with independent-particle optics (8 atoms, 500 k-points, 77 empty bands): 30 min on 4 vCPUs (AMD EPYC)."]}}